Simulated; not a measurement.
{"material": "amorphous Si₇₅B₂₅ oxide", "nominal_atomic_percent": {"B": 8.7, "O": 65.22, "Si": 26.09}, "how_its_cells_were_made": "The learned potential PET-MAD-S 1.6 cooled 6 melts of about 100 atoms (starting temperature 4200 to 4500 K) at 120 K/ps, with its pressure corrected to DFT's, to 45% of their starting temperature, and then to 300 K in a few ps. VASP, in r²SCAN+rVV10 without spin, then relaxed each glass's atoms and volume at 0 K. Springs kept the hot anions from pairing. So fast a quench leaves more disorder than a real glass has, and the composition may really crystallise or unmix.", "caution": "Some of these results are doubtful; see the notes after them.", "cells": 6, "density": {"method": "The volume that VASP's r²SCAN+rVV10 gave after the learned potential's quench.", "known_error": "It was 4% from the measured density (root mean square) in 45 oxide glasses and dense films.", "caution": "Some of these results are doubtful; see the notes after them.", "g_per_cm3": 2.14, "notes_on_the_results": {"caution": ["In cells 4 and 6, 9.6 to 10% of the volume lies over 2.2 Å from any atom, where another cell of this glass has 4%. Such holes can put the density, the conductivity and the dielectric constants far under a dense film's."]}}, "thermal_conductivity": {"method": "Calculated by the harmonic theory of Allen and Feldman, in r²SCAN+rVV10 without spin, by our plane-wave PAW DFT code. That relaxed each cell's atoms again at its volume, to 0.003 eV/Å, and found its force constants by perturbation theory, at 500 eV and Γ. They were interpolated to 4×4×4 wavevectors, with the long-ranged forces of the Born charges. A mode's diffusivity sums its couplings to the others by the heat flux, and we gave that sum's delta function a Gaussian's standard deviation of 1.6 to 1.7 meV, which is four spacings of the lower half of the modes. The modes have Bose–Einstein statistics, and the structure is frozen at every temperature. Anharmonicity, the long free paths of sound waves, any electrons' heat and a film's interfaces are left out.", "known_error": "It usually reads low, and it failed its check on films. For about 55 bulk oxide glasses at room temperature, it gave a median 0.8 of the measured value, and 0.65 to 1.1 for eight in ten. About a quarter of those were measured as diffusivities, which we multiplied by our own heat capacities. For 19 oxide and nitride films the median was 0.8 too, but that range was 0.5 to 1.6, and it predicted the changes between one laboratory's films no better than assuming none. In–Zn and In–Ga–Zn oxides read 0.45 to 0.75, and no oxide of Hf or Zr could be checked. Other temperatures are nearly unchecked, and the cold values can be much lower still, as Si₃N₄'s was at 100 K.", "numerical_tests": "In tests on three to fourteen oxide cells each, other k-points, a higher cutoff or HSE06 moved the value at 300 K by under 2%. Twice the atoms moved Al₂O₃'s by 2%, and SiO₂'s by −1 ± 8%. VASP's force constants, with our own sum, agreed within 3% in two cells.", "at_300_k_w_per_m_k": 0.839, "its_standard_error_over_the_cells": 0.04, "by_cell_at_300_k_w_per_m_k": {"1": 0.97, "2": 0.797, "3": 0.858, "4": 0.703, "5": 0.895, "6": 0.808}, "thermal_diffusivity_at_300_k_mm2_per_s": 0.514, "by_temperature_w_per_m_k": {"100 K": 0.419, "150 K": 0.578, "200 K": 0.691, "250 K": 0.775, "300 K": 0.839, "400 K": 0.928, "500 K": 0.986, "600 K": 1.02}}, "minimum_thermal_conductivity": {"method": "Cahill and Pohl's formula, for comparison, with the speeds of sound from Voigt's averages of VASP's r²SCAN+rVV10 elastic constants. For those a learned potential proposed how the ions follow a strain.", "known_error": "For about 75 oxides and nitrides, the value at 300 K was a median 1.0 times the measured one, and 0.7 to 1.6 for eight in ten. Such cells' Young's moduli average about a fifth under the measured ones, so the speeds are probably a tenth low.", "longitudinal_and_transverse_speeds_km_per_s": [5.34, 3.17], "at_300_k_w_per_m_k": 0.97, "at_high_temperature_w_per_m_k": 1.1}, "thermodynamics": {"method": "Our harmonic sums over the same r²SCAN+rVV10 modes of our DFT code, at constant volume.", "known_error": "They weren't checked against measurements. They leave out anharmonicity, expansion, the glass transition and the configurational entropy.", "heat_capacity_j_per_g_k": {"100 K": 0.276, "150 K": 0.425, "200 K": 0.553, "250 K": 0.664, "300 K": 0.759, "400 K": 0.909, "500 K": 1.01, "600 K": 1.09}, "vibrational_entropy_at_300_k_j_per_k_and_mole_of_atoms": 13.9, "zero_point_energy_mev_per_atom": 111.0}, "vibrations": {"method": "Our sums over the same harmonic r²SCAN+rVV10 modes and Allen–Feldman diffusivities of our DFT code, with the cells pooled. A participation ratio is 1 where all atoms share a mode's energy equally.", "known_error": "They weren't checked against measurements. In four cells of various glasses, VASP's wavenumbers agreed within about 5 cm⁻¹ (root mean square). So small a cell describes the lowest band poorly, and overstates a localised mode's participation ratio.", "columns": ["per cent of the modes", "their mean diffusivity in mm²/s", "per cent of the conductivity at 300 K", "their mean participation ratio at Γ", "per cent of the infrared intensity at Γ, by the Born charges of every cell"], "by_wavenumber_per_cm": {"0 to 100": [6.9, 0.849, 19.9, 0.44, 0.0], "100 to 200": [10.7, 0.738, 25.9, 0.48, 0.1], "200 to 300": [10.5, 0.608, 19.4, 0.44, 0.5], "300 to 400": [11.6, 0.461, 14.6, 0.47, 2.5], "400 to 500": [10.8, 0.336, 8.6, 0.44, 7.7], "500 to 600": [5.5, 0.268, 2.9, 0.37, 3.0], "600 to 700": [6.4, 0.321, 3.3, 0.28, 3.0], "700 to 800": [6.1, 0.324, 2.5, 0.28, 3.1], "800 to 900": [5.9, 0.155, 1.0, 0.22, 5.3], "900 to 1000": [4.7, 0.072, 0.3, 0.13, 7.5], "1000 to 1100": [6.8, 0.165, 0.6, 0.18, 28.8], "1100 to 1200": [6.5, 0.232, 0.6, 0.18, 16.0], "1200 to 1300": [2.1, 0.153, 0.1, 0.09, 4.3], "1300 to 1400": [3.1, 0.207, 0.1, 0.08, 11.9], "1400 to 1500": [1.9, 0.209, 0.1, 0.08, 5.6], "1500 to 1600": [0.2, 0.035, 0.0, 0.02, 0.6], "2000 to 2100": [0.1, 0.005, 0.0, 0.02, 0.2]}}, "dielectric_response": {"method": "Perturbation theory in r²SCAN+rVV10 by our DFT code, on a shifted 2×2×2 mesh, with the ions' part from the harmonic modes at Γ. One soft mode can dominate that part in a cell, so these are medians over every cell.", "known_error": "These weren't themselves checked against measurements. In 356 oxide cells both constants were a median 2% above those of a method in VASP, whose static constant erred by about 25% against measured oxides. That one was 1.6 to 1.8 times too high for five of nine films with much La or Zr, and only 0.4 to 0.6 of the four highest measured constants, those of Nb₂O₅, SrTa₂O₆, LaLuO₃ and a bismuth borate.", "electronic_dielectric_constant": 2.14, "static_dielectric_constant": 3.67, "mean_born_charges_e": {"B": 2.24, "O": -1.59, "Si": 3.22}}, "notes_on_the_results": {"caution": ["In these cells, as last relaxed in r²SCAN+rVV10 by our DFT code, boron has only two neighbours within 2 Å at 1 of 52 sites. The learned potential's fast quench often leaves such atoms, which a real glass needn't have. In r²SCAN+rVV10, cells with them typically have a harmonic mode at 1,800 to 2,100 cm⁻¹, which cells without them lack."]}, "run_times": ["r²SCAN+rVV10 relaxation, perturbation theory with a field and Allen–Feldman sums in our DFT code, 6 runs (98 to 103 atoms): 346 to 584 s each on 16 vCPUs (AMD EPYC)."]}